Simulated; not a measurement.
{"formula": "SrInP", "space_group": "P3m1", "property": "spin–orbit splittings at the band edges", "method": {"name": "r²SCAN with spin–orbit coupling", "program": "dft", "known_error": "In our tests on 11 semiconductors with no atom heavier than tellurium, r²SCAN's split-off energies were typically 5% under the measured ones (in Carrier and Wei, arXiv:cond-mat/0403409), while its gaps are usually too narrow, and its spin splittings have had only one test against measurement (Sakano et al., arXiv:1205.3005)."}, "notes": ["The bands, and so the gap, were made self-consistent with spin–orbit coupling, with no atom moved.", "Coordinates of k are in the reciprocal axes of the conventional cell."], "caution": "The crystal's structure or ground state is in some doubt; see the notes after the results.", "structure": {"cell": {"a": 4.171, "c": 5.595}, "sites": [["Sr", "1a", 0, 0, 0], ["In", "1b", "1/3", "2/3", 0.4578], ["P", "1c", "2/3", "1/3", 0.6816]], "relaxed_in": "r²SCAN+rVV10", "starting_structure": "a calculated one from the Alexandria database"}, "values": {"r²SCAN_gap_without_the_coupling_eV": 0.77, "r²SCAN_gap_with_the_coupling_eV": 0.76, "valence_top_at": "A", "conduction_bottom_at": "near k = (0.4, 0, 0.15)", "valence_spin_splitting_meV": 0, "valence_spin_splitting_coefficient_α_eV_Å": "under 0.05", "conduction_spin_splitting_meV": 29}, "ground_state": {"method": "r²SCAN+rVV10", "program": "dft", "energy_above_hull_meV_per_atom": 97, "magnetic_order": "none"}, "notes_on_the_results": {"notes": ["Without the coupling, neither edge is a threefold level that lies clear of the other bands, so no split-off energy is given.", "Spins at the valence edge: the band's two branches lie within 1 meV of each other. Near A they have no splitting that is linear in k, or one with a coefficient under 0.05 eV Å. The fit gives about 0.042, which is too small to be resolved here.", "Spins at the conduction edge: the band's two branches lie 29 meV apart. The edge is a valley away from the k-points at which time reversal makes them meet, so it has no linear coefficient. Of such points the band comes nearest to the edge at M, 84 meV higher, near which its branches part by 2αk, with α of 0.06 eV Å roughly along [3 1 −1], under 0.05 along [0 1 0], and next to nothing at right angles to both.", "The remaining notes are on the crystal's structure and ground state.", "Another structure of this formula, one from Alexandria in space group P4/nmm, lies 43 meV per atom below the crystal.", "At its size, the gap in r²SCAN+rVV10 is typically 20 to 40% too narrow, by our tests, and can be under half the real one."]}, "run_times": {"this_property": ["r²SCAN single point, 2 runs (3 atoms): 6 s (144 k-points) and 10 s (525 k-points) on 4 vCPUs (Intel Xeon).", "r²SCAN single point with band energies, 2 runs (3 atoms, 288 k-points): 8 s (bands at 33 k-points) and 15 s (bands at 210 k-points) on 4 vCPUs (Intel Xeon).", "r²SCAN+SOC single point with band energies (3 atoms, 240 k-points, with a search for the band edges over many further k-points): 20 s on 4 vCPUs (Intel Xeon).", "Together these used 3.9 vCPU-minutes."]}}